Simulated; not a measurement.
{"formula": "GdMg2Ag", "space_group": "Fm-3m", "property": "magnetic moments under pressure", "method": {"name": "r²SCAN, from cells of slightly less and more volume with the shape and atoms relaxed, at 0 K", "program": "dft", "known_error": "In our tests of r²SCAN on three strongly magnetic metals, the net moment's fall with pressure was within 12% of the measured one in two of them, but three times too small in YFe₂, and in 29 crystals whose d ln m/d ln V was 1 or more, another meta-GGA found no magnetic order in half, and typically differed by a factor of two in the rest."}, "notes": ["The remaining notes are on the crystal's structure and ground state.", "A real form can lie above another if it is made at high pressure or temperature. DFT can also misrank two forms, as r²SCAN puts rutile above anatase, and hcp Co above bcc.", "r²SCAN can choose the wrong magnetic order in a metal."], "caution": "The crystal's structure or ground state is in some doubt; see the notes after the results.", "structure": {"cell": {"a": 7.062}, "sites": [["Gd", "4a", 0, 0, 0], ["Mg", "8c", 0.25, 0.25, 0.25], ["Ag", "4b", 0.5, 0.5, 0.5]], "relaxed_in": "r²SCAN", "starting_structure": "a calculated one from the Materials Project"}, "values": {"log_moment_slope_with_log_volume": 0.18, "hydrostatic_bulk_modulus_GPa": 49.7}, "ground_state": {"method": "r²SCAN", "program": "dft", "energy_above_hull_meV_per_atom": 134, "magnetic_order": "antiferromagnetic"}, "notes_on_the_results": {"notes": ["With 2% less and more volume (steps of 0.02 in ln V), and the shape and atoms relaxed, in the same magnetic order, the pressure changes by +1.04 and −0.95 GPa, which is a bulk modulus of 49.7 GPa.", "The integral of the spin density's size, which is 2.04 μB per atom, changes by −0.35% when squeezed and by +0.36% when stretched, so d ln m/d ln V is 0.18.", "The remaining notes are on the crystal's structure and ground state.", "Another structure of this formula, one from Alexandria in space group Cmcm, lies 131 meV per atom below the crystal.", "In its magnetic order, a distortion strains the crystal by up to 1.4%, which is averaged out in the structure that is given."]}, "run_times": {"this_property": ["r²SCAN relaxation in a fixed cell, 5 runs (8 atoms, 490 k-points, spin-polarised, 1 step): 7 to 13 s each on 16 vCPUs (AMD EPYC), summing to 53 s."]}}